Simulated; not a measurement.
{"film": "amorphous In–Ga–Zn oxide (In:Ga:Zn = 1:2:1)", "defect": "one added H", "method": "Plane-wave PAW DFT in VASP 6.6.1, with the potentials In_d, Ga_d_GW, Zn, O and H, at 450 eV, in a periodic amorphous cell of about 72 metal atoms, made self-consistent at the one k-point (¼, ¼, ¼). Each run begins with a rough one in PBEsol, which in a charged cell gives a BRMIX warning, as it starts from neutral atoms. Every run is a single point at a structure that r²SCAN relaxed in our DFT code, in a cell that a learned potential had quenched. A defect's structure is a minimum from a search about one site. It needn't be the lowest there, nor its charge the stable one. The cell has one defect for about 100 O, and a uniform background cancels any charge. Its O are matched to the perfect film's by the least movement, which also names any vacant site, and a distance from the defect is from the nearest of that site and its H. r²SCAN and LAK are meta-GGAs, and HSE06 is a screened hybrid. A hyperfine coupling, as ESR or ENDOR sees it, is between the cell's one unpaired electron and a nucleus, with the atoms at rest, scalar relativity and no spin–orbit coupling. It has an isotropic (Fermi contact) part and a dipolar one, and its principal values include both. The core's polarisation is included for O, and left out for the metals. The nuclear g-factors are 5.586 for ¹H, −0.758 for ¹⁷O, 1.231 for ¹¹⁵In, 1.344 for ⁶⁹Ga and 0.350 for ⁶⁷Zn, from PySCF's table. An atom's spin is that within its own sphere, so the atoms' spins add up to less than one, and H's small sphere holds only about 37% of a neutral H atom's. The spread is the share of the atoms over which the spin lies, by the participation ratio of their spins' sizes. The pattern's standard deviation is that in field of all the ESR lines together, resolved splittings included, from the couplings of all the cell's In, Ga and H, taken as those isotopes, over all directions, at a g of 2 and in a much greater field. It isn't one line's width, and where one nucleus gives most of it, ESR may see separate lines. In, Ga and Zn count as bonded to O within 2.65, 2.35 and 2.5 Å, and to H within 2.45, 2.2 and 2.25, and H to O within 1.3.", "film's_making": "The film is modelled by 8 cubic, periodic and stoichiometric cells of 171 atoms, with no surface and no hydrogen of their own. A learned potential cooled each from a melt, at 10 K/ps from 1,900 to 700 K, at no pressure. r²SCAN relaxed the cells to zero pressure, though a cube keeps a shear stress of about 1 GPa, and aged them: it put a vacancy (neutral, and +2) or a proton at each O, or a hydride beside each metal atom, relaxed, undid that and relaxed again, and kept any form that was over 0.04 eV lower with no O–O or metal–metal bond. A wider search can still find lower ones. A sputtered or ALD film isn't made so, and its structure may differ.", "known_errors": "Such a form is almost never the stable one, and many sites have none. Of about 2,100, 99% lay over the mean of the two neighbouring charges in HSE06, and a neutral H atom by 1.7 to 3.2 eV. In eight small radicals in r²SCAN, each element's largest principal values were on average within 3% of those of PySCF with all electrons. In another, whose spin lies in a p orbital of O, r²SCAN's isotropic part there was 50% too large, and HSE06's 4%. At a Zn with spin in its d shell, the core's term that is left out can exceed the isotropic coupling. In six defects' cells in r²SCAN, four k-points moved the largest isotropic coupling by at most 3%, though in three the gap closed, so a larger cell, which wasn't tried, might not hold the electron so. LAK's and HSE06's values are at r²SCAN's structure, and would differ at their own. No second code has repeated a film.", "lab_check": "Against the largest principal values at ten nuclei, of interstitial Zn in ZnSe, H in CaF₂, muonium in MgO and the radicals ZnH, GaO and InO, HSE06's median miss was 5%, with eight within 30%, which passes our bars of 15% and three quarters. r²SCAN's was 5%, and LAK's 6%. But the only Ga and In among them, in GaO and InO, were 46 and 68% too small in HSE06, 30 and 44% in r²SCAN, and 10 and 12% in LAK. We found no measured coupling of a vacancy, or in a film.", "series": "Hyperfine couplings: added H atoms in amorphous In–Ga–Zn oxide (In:Ga:Zn = 1:2:1)", "cell": {"name": "cell 5, site 163", "atoms_with_no_defect": "In18 Ga36 Zn18 O99", "side_Å": 13.03, "film's_density_g/cm³": 5.66}, "charge": "0", "hydrogen_is": "H on metal", "atoms_within_4_Å_of_the_defect_or_described_below,_by_their_numbers_in_this_cell,_xyz_in_Å": "H 171: 0.00 0.00 0.00; Zn 59: 1.72 0.45 0.11; O 140: 1.14 1.17 1.79; O 86: 0.90 1.96 -1.12; Ga 42: 0.06 -2.45 0.21; O 122: -0.99 -1.70 1.61; O 113: -0.44 -2.03 -1.60; O 163: 1.84 -1.88 0.18; Ga 49: -2.45 -0.62 1.35; Ga 32: -0.11 1.47 -2.60; O 110: -1.61 0.38 -2.49; Ga 43: -2.14 -1.24 -1.88; O 79: -3.04 -0.81 -0.38; O 93: -2.23 0.95 2.26; O 141: 1.16 0.20 -3.23; O 156: 3.47 0.16 -0.71; Ga 25: 0.54 -1.58 -3.16; Ga 46: 1.46 0.62 3.52; In 12: 3.26 -1.81 -1.59", "about_this_form": ["The perfect film here is a lower form of the cell, to which the search for this defect led."], "electrons": "one fewer than O²⁻, OH⁻, H⁻ and H₂ need, as with a neutral H atom or a hole on O", "energy_over_the_mean_of_the_two_neighbouring_charges'_forms_(at_−1,_the_one_that_was_searched_as_H⁻_on_metal)_in_HSE06_in_dft,_which_is_positive_if_this_form_is_never_the_stable_one_eV": 2.22, "spin's_spread": {"r²SCAN": 0.027, "LAK": 0.028, "HSE06": 0.024}, "atom_with_the_most_spin_in_its_sphere": {"r²SCAN": "H 171", "LAK": "H 171", "HSE06": "H 171"}, "nuclei,_which_are_any_H_and_the_atoms_with_the_most_spin_or_contact_density": [{"nucleus": "¹H of atom 171", "neighbours_(and_how_many_O_each_metal_has)": "Zn at 1.78 Å (4 O); nearest O at 2.42 and 2.43 Å", "spin_in_s,_p_and_d": {"r²SCAN": "0.292 0.001 0.000", "LAK": "0.294 0.001 0.000", "HSE06": "0.310 0.000 0.000"}, "isotropic_coupling_MHz": {"r²SCAN": 1121, "LAK": 1119, "HSE06": 1173}, "principal_values_MHz": {"r²SCAN": [1119, 1120, 1126], "LAK": [1117, 1118, 1123], "HSE06": [1170, 1171, 1178]}}, {"nucleus": "¹⁷O of atom 86", "neighbours_(and_how_many_O_each_metal_has)": "Ga at 1.86 Å (4 O), Ga at 1.88 Å (4 O), Zn at 2.11 Å (4 O)", "from_the_defect_Å": 2.43, "in_the_perfect_film": "Ga at 1.86 Å (4 O), Ga at 1.88 Å (4 O), Zn at 2.08 Å (4 O)", "moved_from_there_Å": 0.05, "spin_in_s,_p_and_d": {"r²SCAN": "0.005 0.064 0.000", "LAK": "0.005 0.067 0.000", "HSE06": "0.005 0.060 0.000"}, "isotropic_coupling_MHz": {"r²SCAN": -42.6, "LAK": -45.4, "HSE06": -41.7}, "principal_values_MHz": {"r²SCAN": [-30.0, -30.4, -67.4], "LAK": [-33.0, -33.5, -69.6], "HSE06": [-29.9, -30.2, -65.2]}}, {"nucleus": "¹⁷O of atom 140", "neighbours_(and_how_many_O_each_metal_has)": "Ga at 1.84 Å (4 O), Zn at 1.92 Å (4 O), In at 2.06 Å (5 O)", "from_the_defect_Å": 2.42, "in_the_perfect_film": "Ga at 1.84 Å (4 O), Zn at 1.93 Å (4 O), In at 2.05 Å (6 O)", "moved_from_there_Å": 0.05, "spin_in_s,_p_and_d": {"r²SCAN": "0.005 0.060 0.000", "LAK": "0.005 0.064 0.000", "HSE06": "0.005 0.054 0.000"}, "isotropic_coupling_MHz": {"r²SCAN": -36.8, "LAK": -40.1, "HSE06": -36.6}, "principal_values_MHz": {"r²SCAN": [-24.5, -25.1, -60.7], "LAK": [-28.0, -28.3, -64.0], "HSE06": [-25.6, -25.9, -58.3]}}, {"nucleus": "⁶⁷Zn of atom 59", "neighbours": "O at 1.92, 1.95, 2.11 and 2.34 Å; H at 1.78 Å; nearest metal In at 3.22 Å", "from_the_defect_Å": 1.78, "in_the_perfect_film": "O at 1.93, 1.99, 2.01 and 2.08 Å; nearest metal In at 3.16 Å", "moved_from_there_Å": 0.01, "spin_in_s,_p_and_d": {"r²SCAN": "-0.004 0.016 0.051", "LAK": "-0.005 0.014 0.054", "HSE06": "-0.001 0.020 0.043"}, "isotropic_coupling_MHz": {"r²SCAN": -22.2, "LAK": -24.2, "HSE06": -11.4}, "principal_values_MHz": {"r²SCAN": [-3.7, -30.6, -32.5], "LAK": [-5.1, -32.9, -34.8], "HSE06": [6.8, -19.7, -21.3]}}, {"nucleus": "⁶⁹Ga of atom 42", "neighbours": "O at 1.82, 1.87, 1.90 and 1.93 Å; nearest metal Zn at 3.20 Å", "from_the_defect_Å": 2.46, "in_the_perfect_film": "O at 1.82, 1.84, 1.90 and 1.93 Å; nearest metal Zn at 3.22 Å", "moved_from_there_Å": 0.08, "spin_in_s,_p_and_d": {"r²SCAN": "-0.003 -0.004 0.000", "LAK": "-0.003 -0.005 0.000", "HSE06": "-0.003 -0.004 0.000"}, "isotropic_coupling_MHz": {"r²SCAN": -48.8, "LAK": -50.0, "HSE06": -48.9}, "principal_values_MHz": {"r²SCAN": [-48.2, -48.9, -49.2], "LAK": [-49.4, -50.2, -50.5], "HSE06": [-48.4, -49.1, -49.2]}}, {"nucleus": "⁶⁹Ga of atom 32", "neighbours": "O at 1.85, 1.86, 1.89 and 1.90 Å; nearest metal Zn at 2.79 Å", "from_the_defect_Å": 2.99, "in_the_perfect_film": "O at 1.84, 1.86, 1.90 and 1.90 Å; nearest metal Zn at 2.79 Å", "moved_from_there_Å": 0.03, "spin_in_s,_p_and_d": {"r²SCAN": "-0.001 -0.001 0.000", "LAK": "-0.001 -0.001 0.000", "HSE06": "-0.001 -0.001 0.000"}, "isotropic_coupling_MHz": {"r²SCAN": -17.9, "LAK": -20.9, "HSE06": -16.8}, "principal_values_MHz": {"r²SCAN": [-17.3, -18.0, -18.3], "LAK": [-20.2, -21.1, -21.4], "HSE06": [-16.3, -17.0, -17.2]}}, {"nucleus": "¹¹⁵In of atom 12", "neighbours": "O at 2.08, 2.08, 2.09, 2.16 and 2.27 Å; nearest metal Zn at 2.96 Å", "from_the_defect_Å": 4.05, "in_the_perfect_film": "O at 2.09, 2.11, 2.13, 2.18 and 2.19 Å; nearest metal Zn at 3.12 Å", "moved_from_there_Å": 0.13, "spin_in_s,_p_and_d": {"r²SCAN": "-0.001 0.000 0.000", "LAK": "-0.001 -0.001 0.000", "HSE06": "-0.001 0.000 0.000"}, "isotropic_coupling_MHz": {"r²SCAN": -18.4, "LAK": -18.7, "HSE06": -16.9}, "principal_values_MHz": {"r²SCAN": [-17.8, -18.5, -19.0], "LAK": [-18.0, -18.7, -19.4], "HSE06": [-16.5, -16.9, -17.4]}}], "ESR_pattern's_standard_deviation_mT": {"whole": {"r²SCAN": 20.3, "LAK": 20.3, "HSE06": 21.2}, "without_the_nucleus_that_adds_most": {"r²SCAN": 3.5, "LAK": 3.5, "HSE06": 3.2}}, "run_times": ["r²SCAN single point with spin, and hyperfine couplings, in VASP (172 atoms): 1,700 s on 16 vCPUs (Intel Xeon).", "LAK single point with spin, and hyperfine couplings, in VASP (172 atoms): 2,528 s on 16 vCPUs (AMD EPYC).", "HSE06 single point with spin, and hyperfine couplings, in VASP (172 atoms): 4,088 s on 32 vCPUs (Intel Xeon)."]}